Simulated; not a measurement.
{"material": "amorphous Ge₃₄S₅₅Te₁₁", "family": "infrared chalcogenide glasses", "design": {"base": "S", "second": "Ge", "second_percent": 34, "third": "Te", "third_percent": 11, "fourth": null, "fourth_percent": 0}, "nominal_atomic_percent": {"Ge": 34.0, "S": 55.0, "Te": 11.0}, "method": "One cell of this glass, which learned potentials quenched from the melt and DFT then relaxed. One cell's values scatter about the glass's. The melts were cooled under a load, which was chosen to bring six trial glasses near their measured densities. So fast a quench leaves more disorder than a real glass has, and the composition may really crystallise or unmix. VASP then calculated the cells in r²SCAN+rVV10 at one k-point, without spin. A cell counts as relaxed if no force is over 0.15 eV/Å. A learned potential proposes how the ions follow a strain or a field, and directions in which it slides are pinned. That can leave one cell's modulus a fifth too high. The moduli are Voigt's averages, an upper bound. Neighbours are counted within 0.4 Å of the sum of their covalent radii but not across four-membered rings, and their means are over the atoms. The mean bond length averages each kind of bond's median. The formation energy is from the elements' crystals and molecules, whose runs had their own cutoff and k-meshes, with no correction. The electrons' responses are plain r²SCAN's. The spectrum is of independent electrons on a finer mesh, with the empty bands raised by HSE06's shift. Tauc's line is fitted where α is 100,000 to 400,000 per cm. The index is at 1550 nm, from that spectrum alone. The index leaves out the defects' absorption, below the Tauc gap or under 0.25 eV in r²SCAN. A nearly gapless cell's index can be a fifth from the others'.", "check_against_measurements": {"summary": "Against measurements on chalcogenide films and glasses, this method's mean error, and its root-mean-square error in a change, were: density 3% low and 4% (32 cases, and 1 with no value); Young's modulus 14% low and 20% (32 cases); index 7% high and 11% (18 cases); dielectric constant κ 4% high and 24% (8 cases, and 2 with no value); Tauc gap 22% low and 29% (27 cases). Over amorphous materials of all sorts, they were 1% high and 2% for 50 bond lengths, and 1% high and 13% for 53 coordination numbers. Between like materials the Tauc gap did no better than predicting no change. There were too few cases to judge dielectric constant κ. No formation energy or thermal conductivity was compared.", "properties": {"density": {"bar": "met", "least_change_taken_as_resolved": "10%"}, "Young's modulus": {"bar": "missed, with an error in a change of 20%, against a bar of 13% and 44% for predicting no change", "least_change_taken_as_resolved": "22%"}, "refractive index": {"bar": "missed, with an error in a change of 11%, against a bar of 3.5% and 22% for predicting no change", "least_change_taken_as_resolved": "13%"}, "mean bond length": {"bar": "missed, with an error in a change of 2.7% among films, against a bar of 2% and 22% for predicting no change", "least_change_taken_as_resolved": "4%"}, "mean coordination number": {"bar": "missed, with an error in a change of 13% (15% among films), against a bar of 10% and 69% for predicting no change", "least_change_taken_as_resolved": "17%"}}, "failed": {"Tauc gap, between like materials": "an error in a change of 29%, against a bar of 9% and 24% for predicting no change"}}, "atoms_in_the_cell": {"Ge": 34, "S": 55, "Te": 11}, "density_g_per_cm3": 3.273, "youngs_modulus_gpa": 21.364, "mean_coordination": 2.6, "mean_bond_length_angstrom": 2.3, "formation_energy_ev_per_atom": -0.234, "static_dielectric_constant": 9.344, "refractive_index": 2.378, "tauc_gap_ev": 1.579, "bulk_modulus_gpa": 15.207, "shear_modulus_gpa": 8.438, "electronic_dielectric_constant": 5.653, "hse06_gap_between_levels_at_gamma_ev": 1.639, "failures": [], "structure_from_the_learned_potential": {"cubic_cell_side_angstrom": 14.187, "positions_angstrom": {"Ge": [[11.053, 8.127, 3.484], [1.153, 12.507, 1.981], [9.055, 9.561, 5.81], [8.255, 12.214, 6.688], [4.061, 8.671, 7.811], [11.452, 7.683, 7.087], [5.049, 0.568, 3.721], [14.117, 0.334, 7.925], [7.462, 1.369, 6.124], [4.788, 7.481, 4.468], [3.118, 11.018, 4.492], [1.926, 0.239, 4.647], [5.876, 2.505, 9.108], [9.466, 13.69, 0.719], [12.066, 8.115, 10.426], [2.006, 5.646, 5.902], [4.919, 5.604, 7.76], [11.856, 3.671, 13.346], [3.168, 5.322, 0.444], [7.821, 2.054, 2.517], [10.002, 0.838, 12.352], [0.283, 3.014, 6.855], [6.417, 4.401, 0.293], [13.877, 5.956, 8.564], [8.257, 10.207, 0.176], [12.707, 2.537, 10.19], [1.996, 2.209, 1.594], [2.199, 11.736, 8.042], [4.109, 3.053, 12.294], [12.086, 5.564, 1.459], [10.004, 9.016, 12.313], [8.778, 0.526, 9.087], [2.929, 10.823, 10.909], [5.666, 7.649, 1.069]], "S": [[13.744, 6.654, 10.668], [7.332, 2.938, 4.547], [12.377, 9.148, 8.487], [8.094, 0.086, 13.263], [9.294, 1.777, 7.331], [12.681, 1.707, 6.837], [3.174, 5.076, 12.422], [11.86, 5.581, 7.695], [9.693, 0.847, 2.504], [1.824, 1.348, 6.946], [10.596, 0.09, 10.317], [13.601, 2.82, 12.328], [8.274, 3.93, 1.385], [5.975, 7.001, 6.309], [6.326, 6.769, 3.007], [2.108, 9.706, 9.073], [9.095, 11.703, 1.653], [11.547, 5.888, 13.499], [0.973, 7.161, 7.187], [6.681, 4.512, 8.578], [3.785, 11.979, 6.484], [7.05, 10.425, 6.154], [3.14, 2.071, 3.613], [9.962, 3.061, 12.332], [1.291, 4.35, 1.261], [2.835, 12.846, 9.883], [9.933, 7.468, 10.709], [3.901, 6.805, 9.248], [8.611, 10.758, 12.217], [12.116, 3.335, 1.373], [10.569, 6.011, 3.031], [9.415, 8.308, 0.156], [7.418, 1.611, 10.442], [0.634, 3.952, 8.876], [4.772, 9.618, 3.888], [12.146, 9.601, 12.075], [9.256, 7.729, 7.049], [6.289, 3.111, 12.699], [3.583, 4.242, 6.598], [6.105, 0.922, 1.707], [2.682, 6.788, 4.136], [6.575, 6.45, 13.63], [3.879, 2.444, 10.126], [10.296, 11.339, 6.369], [0.394, 4.295, 5.087], [6.141, 9.851, 0.84], [11.392, 14.038, 13.785], [3.402, 7.519, 0.866], [5.533, 1.268, 7.276], [9.068, 9.077, 3.657], [12.421, 8.416, 5.229], [7.738, 12.783, 8.749], [4.626, 4.102, 1.569], [14.176, 0.7, 10.069], [7.719, 13.627, 5.066]], "Te": [[14.17, 7.049, 1.942], [2.847, 1.12, 13.569], [3.786, 12.621, 2.404], [1.613, 10.085, 13.049], [0.228, 12.304, 13.766], [14.165, 0.644, 2.579], [5.16, 9.858, 11.602], [14.018, 12.143, 7.051], [12.5, 9.241, 1.637], [0.684, 10.456, 3.574], [6.158, 9.794, 9.075]]}}, "structure_relaxed_by_dft": {"cubic_cell_side_angstrom": 14.193, "positions_angstrom": {"Ge": [[11.105, 8.305, 3.335], [0.51, 12.766, 1.789], [9.08, 9.613, 5.816], [8.109, 12.211, 6.791], [4.078, 8.632, 7.856], [11.537, 7.578, 6.846], [5.167, 13.507, 3.367], [14.157, 0.241, 7.965], [7.352, 1.427, 6.223], [4.915, 7.471, 4.471], [2.64, 10.222, 4.886], [1.992, 13.828, 4.662], [5.84, 2.542, 9.251], [9.569, 13.878, 0.802], [12.044, 8.082, 10.237], [2.141, 5.525, 5.827], [4.962, 5.562, 7.78], [11.908, 3.837, 13.2], [3.225, 5.524, 0.533], [7.715, 1.935, 2.63], [10.052, 0.985, 12.365], [0.454, 2.815, 6.771], [6.451, 4.417, 0.392], [13.905, 5.849, 8.395], [8.402, 10.35, 0.142], [12.777, 2.576, 10.078], [2.505, 2.356, 1.98], [2.243, 11.695, 8.109], [4.051, 3.076, 12.454], [12.171, 5.804, 1.226], [10.053, 9.181, 12.132], [8.697, 0.508, 9.18], [2.947, 10.816, 10.997], [5.881, 7.715, 1.121]], "S": [[13.621, 6.514, 10.51], [7.327, 2.96, 4.619], [12.459, 9.02, 8.266], [8.183, 0.257, 13.361], [9.235, 1.724, 7.398], [12.78, 1.612, 6.779], [3.312, 5.204, 12.525], [11.922, 5.462, 7.424], [9.69, 0.871, 2.699], [1.897, 1.121, 7.071], [10.553, 0.074, 10.364], [13.643, 2.933, 12.223], [8.277, 3.776, 1.463], [6.046, 6.945, 6.343], [6.519, 6.814, 3.061], [2.192, 9.643, 9.112], [9.186, 11.846, 1.639], [11.624, 6.071, 13.26], [1.036, 7.054, 7.053], [6.721, 4.503, 8.663], [3.629, 11.899, 6.395], [7.026, 10.35, 6.227], [3.789, 1.012, 4.121], [9.984, 3.213, 12.244], [1.347, 4.804, 1.436], [2.891, 12.82, 9.94], [9.864, 7.62, 10.539], [3.861, 6.733, 9.243], [8.685, 10.953, 12.18], [12.184, 3.579, 1.226], [10.563, 6.255, 2.712], [9.588, 8.455, 0.007], [7.375, 1.597, 10.573], [0.691, 3.875, 8.776], [4.745, 9.621, 4.067], [12.212, 9.673, 11.789], [9.335, 7.656, 6.843], [6.254, 3.097, 12.835], [3.706, 4.142, 6.588], [6.122, 0.756, 1.7], [2.827, 6.727, 4.101], [6.812, 6.461, 13.733], [3.843, 2.543, 10.24], [10.206, 11.435, 6.492], [0.647, 4.064, 4.967], [6.352, 9.932, 0.965], [11.489, 0.205, 13.9], [3.635, 7.723, 0.884], [5.47, 1.292, 7.431], [9.138, 9.295, 3.631], [12.541, 8.411, 5.045], [7.605, 12.774, 8.855], [4.657, 4.248, 1.698], [14.123, 0.666, 10.108], [7.516, 13.654, 5.18]], "Te": [[0.144, 7.169, 1.677], [2.681, 1.27, 13.687], [2.837, 11.803, 2.443], [1.521, 10.191, 13.077], [14.041, 12.304, 13.471], [0.167, 0.968, 2.684], [5.108, 9.706, 11.698], [13.958, 11.982, 7.357], [12.454, 9.643, 1.521], [12.983, 11.627, 3.372], [6.158, 9.721, 9.188]]}}, "run_times": ["melt and quench on a learned NEP in LAMMPS, and an anneal on PET-MAD-S 1.6, 6 runs (100 atoms): 1,081 to 1,159 s each on 4 vCPUs (AMD EPYC).", "r²SCAN+rVV10 relaxation in VASP, 6 runs (100 atoms): 280 to 1,680 s each on 16 vCPUs (AMD EPYC).", "r²SCAN response to a field in VASP, 4 runs (100 atoms): 1,615 to 3,946 s each on 16 vCPUs (AMD EPYC).", "r²SCAN+rVV10 force constants in VASP, 4 runs (100 atoms): 460 to 725 s each on 16 vCPUs (AMD EPYC).", "r²SCAN+rVV10 elastic constants in VASP, 6 runs (100 atoms): 638 to 2,293 s each on 16 vCPUs (AMD EPYC, Intel Xeon).", "HSE06 levels in VASP, 4 runs (100 atoms): 131 to 314 s each on 16 vCPUs (AMD EPYC).", "r²SCAN optical spectrum in VASP, 4 runs (100 atoms): 540 to 1,828 s each on 16 vCPUs (AMD EPYC)."]}